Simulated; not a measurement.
{"formula": "MgMnN2", "space_group": "R-3m", "property": "infrared spectrum", "method": {"name": "r²SCAN, from the harmonic vibrations at Γ and the Born charges, with those charges from Berry phases, and with the electronic permittivity in HSE06", "program": "dft", "known_error": "In our tests of r²SCAN on 200 measured infrared and Raman lines of 41 crystals, half of the frequencies were within 1.6% and nine in ten within 7%, soft ones worst, but no intensity was compared with a measurement; none of those tests was on a magnet."}, "notes": ["In our tests HSE06's electronic permittivity was 5% below the measured one in MnO, and 7 to 25% below PBEsol+U's in four oxides.", "By symmetry, the optical modes are A1g + Eg, seen in Raman spectra alone; and 2A2u + 2Eu, seen in infrared spectra alone.", "Only a few kinds of bond are examined in naming a mode's motion, so it may also stretch others.", "The magnetic order has less symmetry than the atoms, and the modes are averaged over its domains, so any splitting that it causes is left out.", "The lines are at their harmonic, transverse frequencies. Stability away from Γ wasn't calculated. Intensities are areas, averaged over directions and for a mole of the formula as it's written. A relative one has the largest as 100, and is null where symmetry forbids the line. Brackets give the direction of the field that is absorbed. Only the main shares of the kinetic energy are given.", "The remaining notes are on the crystal's structure and ground state.", "r²SCAN can choose the wrong magnetic order, or give one to a crystal that really has none."], "caution": "The crystal's structure or ground state is in some doubt; see the notes after the results.", "structure": {"cell": {"a": 2.92, "c": 14.7}, "sites": [["Mg", "3a", 0, 0, 0], ["Mn", "3b", 0, 0, 0.5], ["N", "6c", 0, 0, 0.2413]], "relaxed_in": "r²SCAN", "starting_structure": "a calculated one from the Materials Project"}, "values": {"infrared_active_lines": 4, "strongest_line_cm-1": 455, "its_intensity_km_per_mol": 4785, "total_intensity_km_per_mol": 5981, "highest_polar_longitudinal_frequency_cm-1": 717, "lines": [{"frequency_cm-1": 260, "symmetry": "Eu (⊥ c)", "relative_intensity": 1, "raman_active": false, "kinetic_energy": "Mg 65%, Mn 34%"}, {"frequency_cm-1": 406, "symmetry": "A2u (∥ c)", "relative_intensity": 14, "raman_active": false, "kinetic_energy": "Mg 77%"}, {"frequency_cm-1": 455, "symmetry": "Eu (⊥ c)", "relative_intensity": 100, "raman_active": false, "kinetic_energy": "N 73%", "motion": "stretches Mn–N"}, {"frequency_cm-1": 519, "symmetry": "Eg", "relative_intensity": null, "raman_active": true, "kinetic_energy": "N 100%", "motion": "stretches Mn–N"}, {"frequency_cm-1": 569, "symmetry": "A2u (∥ c)", "relative_intensity": 11, "raman_active": false, "kinetic_energy": "N 63%, Mn 37%", "motion": "stretches Mn–N"}, {"frequency_cm-1": 688, "symmetry": "A1g", "relative_intensity": null, "raman_active": true, "kinetic_energy": "N 100%"}]}, "ground_state": {"method": "r²SCAN", "program": "dft", "energy_above_hull_meV_per_atom": 0, "magnetic_order": "antiferromagnetic"}, "notes_on_the_results": {"notes": ["The Born charges, as means over directions and each element's atoms, are 2.47 for Mg, 3.78 for Mn and −3.13 for N. A line's dipole needn't follow from the mean Born charges, since their principal values run from 2.05 to 3.31 for Mg, from 1.14 to 5.11 for Mn and from −3.58 to −2.22 for N.", "The remaining notes are on the crystal's structure and ground state.", "A non-collinear magnetic order, of which none was calculated, is likely to be lower.", "In its magnetic order, a distortion strains the crystal by up to 0.2% and shifts atoms by up to 0.02 Å, which is averaged out in the structure that is given.", "Without a U, the gap in r²SCAN of a compound with moments on an open d shell can be several times too narrow."]}, "run_times": {"this_property": ["r²SCAN finite-difference Γ-point phonons with their ground state (16 atoms, 160 k-points, spin-polarised): 2.4 min on 16 vCPUs (AMD EPYC).", "r²SCAN single point with Berry-phase polarisation, 13 runs (16 atoms, 392 k-points, spin-polarised): 12 to 62 s each on 16 vCPUs (AMD EPYC), summing to 10 min.", "HSE06 single point (16 atoms, 60 k-points, spin-polarised): 24 s on 16 vCPUs (AMD EPYC).", "HSE06 DFPT permittivity and Born charges with their ground state (16 atoms, 60 k-points, further k-points of its own for the field's response, spin-polarised): 7.9 min on 32 vCPUs (AMD EPYC).", "Together these used 7.6 vCPU-hours."]}}